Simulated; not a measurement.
{"formula": "Ni2BiS", "space_group": "Pmma", "property": "Bader charges", "method": {"name": "r²SCAN+rVV10, with Bader's analysis of the density", "program": "our DFT code", "known_error": "In our tests on over 100 crystals, our DFT code's and VASP's mean charges of an element differed by 0.01 e in the median, and by about 0.3 e at most, in perchlorates, where our DFT code's match a calculation with all the electrons."}, "notes": ["A Bader charge is not an oxidation state: in a salt it's usually smaller, and in an alloy it also counts how the atoms share the space.", "Our own script averages the atoms' charges, and gives any maximum of the density on a bond between two like atoms of a non-metal or metalloid to those atoms.", "Electrons between the atoms, as in an electride, count as an atom's unless the density has a maximum there.", "The values leave out spin–orbit coupling."], "structure": {"cell": {"a": 5.399, "b": 3.942, "c": 6.594}, "sites": [["Ni", "2a", 0, 0, 0], ["Ni", "2f", 0.25, 0.5, 0.1301], ["Bi", "2f", 0.25, 0.5, 0.7432], ["S", "2e", 0.25, 0, 0.2691]], "relaxed_in": "r²SCAN+rVV10", "starting_structure": "a calculated one from the Alexandria database"}, "values": {"mean_charges_e": {"Ni": 0.11, "Bi": 0.51, "S": -0.72}, "mean_basin_volumes_Å3": {"Ni": 11.3, "Bi": 26.7, "S": 20.9}}, "ground_state": {"method": "r²SCAN+rVV10", "program": "our DFT code", "energy_above_hull_meV_per_atom": 48, "magnetic_order": "none"}, "run_times": {"this_property": ["Our DFT code, r²SCAN+rVV10 single point with Bader charges (8 atoms, 630 k-points): 34 s on 4 vCPUs (AMD EPYC)."]}}